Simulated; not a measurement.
{"formula": "NaTiSi2O6", "space_group": "P-1", "property": "dielectric response", "method": {"name": "r²SCAN+U (U = 1.4 eV on Ti) finite displacements for the vibrations and the Born charges, by forces and Berry phases, and HSE06 perturbation theory for the electronic permittivity, at 0 K, in its magnetic order", "program": "dft", "known_error": "In our tests of this method on magnetic insulators in which HSE06 gave a value, most of them with a U, the electronic permittivity was typically 5% from the measured one (12 crystals, whose mean errors reached 10%), and the static one typically 7% (15, many measured at room temperature, whose mean errors reached 21%)."}, "notes": ["Perturbation theory here doesn't take r²SCAN with spin, so the electronic permittivity is HSE06's, on the same structure.", "The indices and the reflectance, at normal incidence, hold well below the gap and above the vibrations, and the polarisability is by Clausius and Mossotti's relation. A single permittivity is a mean over directions, and the single index and the reflectance follow from the mean electronic permittivity. The principal indices are listed lowest first, and the birefringence is their spread.", "Tensors have x along a and y in the plane of a and b, and a Born tensor is that of the atom at its site's listed position, with a row for each direction of the field. An element's sites are numbered in the structure's order.", "The listed frequencies are harmonic, at Γ and transverse, with each degenerate set given once. Stability away from Γ wasn't calculated.", "The remaining notes are on the crystal's structure and ground state.", "r²SCAN+U can choose the wrong magnetic order, or give one to a crystal that really has none.", "A U can give moments to a compound with one d electron that really has none, as it does the metal SrVO₃, and VO₂, whose ions really pair.", "With a U, an order of the d orbitals can distort a crystal far more than it really does."], "values": {"static_permittivity": 8.13, "electronic_permittivity": 2.99, "ionic_permittivity": 5.15, "refractive_index": 1.73, "principal_refractive_indices": [1.712, 1.725, 1.747], "birefringence": 0.034, "reflectance_below_the_gap": 0.071, "electronic_polarisability_Å3_per_formula_unit": 10.5, "static_permittivity_tensor": [[7.81, 1.34, 0.4], [1.34, 8.96, 0.34], [0.4, 0.34, 7.63]], "electronic_permittivity_tensor": [[2.93, 0.01, 0.01], [0.01, 3.05, 0], [0.01, 0, 2.98]], "born_charges_e": [{"site": "Na", "mean": 1.1, "tensor": [[1.12, -0.01, -0.01], [0.02, 1.09, -0.03], [0.01, -0.02, 1.1]]}, {"site": "Ti", "mean": 3.61, "tensor": [[3.25, 0.3, 0.07], [0.35, 4.09, -0.02], [0.06, -0.05, 3.48]]}, {"site": "Si1", "mean": 3.52, "tensor": [[3.44, 0.09, -0.16], [-0.13, 4.18, -0.18], [-0.02, 0.06, 2.93]]}, {"site": "Si2", "mean": 3.45, "tensor": [[3.45, -0.22, 0.01], [-0.01, 2.94, 0.14], [-0.14, -0.07, 3.96]]}, {"site": "O1", "mean": -1.86, "tensor": [[-2.42, 0.56, -0.54], [0.53, -1.59, 0.12], [-0.53, 0.13, -1.58]]}, {"site": "O2", "mean": -1.99, "tensor": [[-1.88, -0.26, 0.38], [-0.18, -2.48, -0.39], [0.35, -0.34, -1.6]]}, {"site": "O3", "mean": -1.95, "tensor": [[-1.38, 0, -0.33], [-0.04, -1.33, 0.18], [-0.29, 0.25, -3.14]]}, {"site": "O4", "mean": -2.08, "tensor": [[-1.37, -0.34, 0.05], [-0.39, -3.6, 0.46], [0.04, 0.31, -1.29]]}, {"site": "O5", "mean": -1.95, "tensor": [[-1.84, 0.36, -0.06], [0.38, -1.68, -0.45], [-0.02, -0.37, -2.32]]}, {"site": "O6", "mean": -1.85, "tensor": [[-2.38, -0.49, 0.6], [-0.53, -1.61, 0.16], [0.53, 0.1, -1.56]]}], "infrared_active_frequencies_cm-1": [121, 149, 181, 211, 230, 247, 260, 285, 295, 319, 363, 384, 391, 397, 461, 478, 499, 536, 545, 636, 732, 878, 897, 957, 985, 1030, 1036], "permittivity_that_each_adds": [0.38, 0.11, 0.51, 0.2, 0.1, 0.12, 0.37, 0.21, 0.35, 0.0, 0.34, 0.07, 0.06, 0.26, 0.7, 0.27, 0.01, 0.11, 0.1, 0.06, 0.0, 0.02, 0.27, 0.21, 0.14, 0.06, 0.12], "other_optical_frequencies_cm-1": [109, 126, 146, 174, 177, 188, 213, 219, 261, 277, 296, 304, 319, 342, 353, 383, 392, 465, 492, 512, 547, 567, 671, 754, 855, 942, 961, 984, 1033, 1042], "highest_polar_longitudinal_frequency_cm-1": 1164}, "measured": ["Measured on NaTi(SiO3)2 (C2/c): highest zone-centre phonon 1042 cm⁻¹ (powder, 295 K, Raman scattering).", "Measured on NaTi(SiO3)2 (C2/c): highest zone-centre phonon 1040 cm⁻¹ (polycrystal, 300 K, infrared reflectivity)."], "structure": {"cell": {"a": 5.322, "b": 6.534, "c": 6.663, "alpha": 84.91, "beta": 77.48, "gamma": 77.77}, "sites": [["Na", "2i", 0.243, 0.1974, 0.2981], ["Ti", "2i", 0.255, 0.599, 0.9033], ["Si", "2i", 0.2419, 0.1219, 0.7941], ["Si", "2i", 0.2569, 0.7004, 0.3839], ["O", "2i", 0.0161, 0.1408, 0.657], ["O", "2i", 0.1505, 0.3048, 0.9605], ["O", "2i", 0.1909, 0.6086, 0.6141], ["O", "2i", 0.3022, 0.8866, 0.8898], ["O", "2i", 0.3546, 0.5355, 0.2002], ["O", "2i", 0.481, 0.8455, 0.3598]], "relaxed_in": "r²SCAN+U (U = 1.4 eV on Ti)", "starting_structure": "a measured one from the Crystallography Open Database"}, "ground_state": {"method": "r²SCAN+U", "program": "dft", "energy_above_hull_meV_per_atom": 0, "magnetic_order": "antiferromagnetic"}, "notes_on_the_results": {"notes": ["Of the 5.15 that the ions add to the mean permittivity, 0.70 comes from the vibration at 461 cm⁻¹ (kinetic energy 73% O, 16% Si and 11% Ti) and 0.51 from that at 181 cm⁻¹ (65% O, 20% Ti and 11% Si). The lowest vibration that adds 0.1 or more is at 121 cm⁻¹ (62% Na and 29% O), and adds 0.38. The polar vibrations' mean frequency, weighted by what each adds and taken over inverse squares, is 256 cm⁻¹.", "The lowest optical vibration's kinetic energy is 77% Na and 11% Si, and the highest one's 88% O and 11% Si.", "The structure's symmetry forbids piezoelectricity.", "For comparison, the crystal was relaxed again and calculated wholly in PBEsol, with a U of 4 eV on Ti. Its volume there is 0.9% larger. Its gap on the k-mesh is then 2.99 eV. That gives a mean electronic permittivity of 3.21 and a static one of 8.57, with the lowest vibration at 103 cm⁻¹. That relaxation, and any run in PBEsol with phonons or Berry phases, count in this record's times, but not in its values.", "The remaining notes are on the crystal's structure and ground state.", "The crystal's relaxation began in space group C2/c with 20 atoms in the primitive cell, and didn't keep that symmetry."]}, "run_times": {"this_property": ["r²SCAN+U finite-difference Γ-point phonons with their ground state (40 atoms, 40 k-points, spin-polarised): 42 min on 16 vCPUs (AMD EPYC).", "r²SCAN+U single point with Berry-phase polarisation, 61 runs (40 atoms, 75 k-points, spin-polarised): 35 s to 2.1 min each on 16 vCPUs (AMD EPYC), summing to 88 min.", "HSE06 single point (40 atoms, 18 k-points, spin-polarised): 15 min on 16 vCPUs (AMD EPYC).", "HSE06 DFPT permittivity and Born charges with their ground state (40 atoms, 18 k-points, further k-points of its own for the field's response, spin-polarised): 13 min on 32 vCPUs (AMD EPYC).", "PBEsol+U single point, 3 runs (40 atoms, spin-polarised): from 12 s (24 k-points) to 34 s (90 k-points) on 16 vCPUs (AMD EPYC), summing to 59 s.", "PBEsol+U search for the lowest filling of the orbitals (40 atoms, 8 k-points, spin-polarised, light settings): 2.4 min on 4 vCPUs (AMD EPYC).", "PBEsol+U relaxation (40 atoms, 24 k-points, spin-polarised, 9 steps): 35 s on 16 vCPUs (AMD EPYC).", "PBEsol+U single point with band energies, 2 runs (40 atoms, 90 k-points, spin-polarised): 55 s (bands at 44 k-points) and 71 s (bands at 110 k-points) on 16 vCPUs (AMD EPYC).", "PBEsol+U DFPT Γ-point phonons, permittivity and Born charges with their ground state (40 atoms, 24 k-points, 32-point k-mesh for the field's response in a reduced basis, spin-polarised): 1.8 h on 16 vCPUs (AMD EPYC).", "Together these used 75 vCPU-hours."]}}